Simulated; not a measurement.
{"formula": "Hf2SnN", "space_group": "P6_3/mmc", "property": "Mössbauer parameters", "of": {"nucleus": "119Sn"}, "method": {"name": "r²SCAN", "program": "dft", "known_error": "In our tests its isomer shifts missed 27 measured ones by 0.12 mm/s on average, and its splittings were typically a quarter off, and too large for tin(II)."}, "notes": ["The parameters are for atoms at rest. Velocities are for the γ ray of 23.87 keV. The splitting has the sign of eQVzz, for the excited level's tabulated quadrupole moment Q of −132 mb (Stone, IAEA, INDC(NDS)-0833, 2021).", "The isomer shift is against CaSnO₃ or SnO₂, from the density at the nucleus by a straight line that is fitted to the measured shifts of 27 sites. How well it ranks similar crystals hasn't been tested.", "Spin–orbit coupling is left out, which can move the gradients at and beside Hf and Sn. In our tests it moved some heavy elements' by next to nothing, and Bi's in Bi₂Se₃ by over half."], "structure": {"cell": {"a": 3.252, "c": 14.503}, "sites": [["Hf", "4f", "1/3", "2/3", 0.5861], ["Sn", "2c", "1/3", "2/3", 0.25], ["N", "2a", 0, 0, 0]], "relaxed_in": "r²SCAN", "starting_structure": "a calculated one, made by putting other elements into a structure from the Materials Project or the Crystallography Open Database and relaxing it with the learned potential PET-OMat"}, "values": {"sites": {"Sn": {"isomer_shift_mm_per_s": 1.93, "quadrupole_splitting_mm_per_s": 1.94, "Vzz_1e21_V_per_m2": -23.5, "asymmetry": 0, "Vzz_axis": "along c"}}}, "ground_state": {"method": "r²SCAN", "program": "dft", "energy_above_hull_meV_per_atom": 65, "magnetic_order": "none"}, "notes_on_the_results": {"notes": ["By Löwdin's projections, Sn's valence shell holds 1.35 s and 2.82 p electrons, of which the p orbital along the axis of Vzz holds 1.16 electrons, and the two across it 0.83 each on average. These counts move charge from anions to cations, so they compare only between sites with like neighbours, and to about 0.03 electron. In our tests such counts followed large changes of a gradient, but not always those of about 10%. In a few test crystals an s electron was worth about +3.6 mm/s of shift, and a p electron −0.4."]}, "run_times": {"this_property": ["r²SCAN single point with electric field gradients (8 atoms, 3,750 k-points): 18 s on 16 vCPUs (Intel Xeon).", "r²SCAN single point with electric field gradients (8 atoms, 2,000 k-points): 46 s on 4 vCPUs (Intel Xeon).", "r²SCAN single point (8 atoms, 900 k-points): 29 s on 4 vCPUs (Intel Xeon).", "Together these used 9.8 vCPU-minutes."]}}